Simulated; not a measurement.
{"formula": "(NH4)2Se2", "space_group": "Amm2", "property": "band gap", "method": {"name": "HSE06, without phonons or spin–orbit coupling, but for the values that name the coupling", "program": "dft", "known_error": ""}, "notes": ["Coordinates of k are in the reciprocal axes of the conventional cell."], "values": {"band_gap_eV": 1.4, "gap_type": "indirect", "valence_top_at": "Γ", "conduction_bottom_at": "zone-boundary point k = (0.5, 0, 0)", "least_direct_gap_eV": 2.2, "least_direct_gap_at": "zone-boundary point k = (0.5, 0, 0)", "band_gap_with_spin_orbit_eV": 1.36}, "structure": {"cell": {"a": 5.721, "b": 5.78, "c": 8.918}, "sites": [["N", "2a", 0, 0, 0], ["N", "2b", 0.5, 0, 0.3314], ["H", "4c", 0.1417, 0, 0.9283], ["H", "4c", 0.3567, 0, 0.403], ["H", "4d", 0, 0.1479, 0.0646], ["H", "4e", 0.5, 0.1468, 0.2661], ["Se", "4c", 0.2121, 0, 0.6587]], "relaxed_in": "r²SCAN+rVV10", "starting_structure": "a calculated one from the Alexandria database"}, "ground_state": {"method": "r²SCAN+rVV10", "program": "dft", "energy_above_hull_meV_per_atom": 0, "band_gap_eV": 0.75, "magnetic_order": "none"}, "notes_on_the_results": {"notes": ["The gap with spin–orbit coupling is HSE06's, less the 0.04 eV that the coupling takes from the gap in r²SCAN on this structure."]}, "run_times": {"this_property": ["HSE06 single point with band energies (12 atoms, 90 k-points, bands at 4 k-points): 20 s on 16 vCPUs (Intel Xeon).", "r²SCAN single point, 2 runs (12 atoms): 7 s (60 k-points) and 16 s (7×7×7 k-mesh) on 4 vCPUs (Intel Xeon).", "r²SCAN single point with band energies (12 atoms, 144 k-points, bands at 155 k-points): 8 s on 16 vCPUs (Intel Xeon).", "r²SCAN single point with band energies, 2 runs (12 atoms, 144 k-points): 11 s (bands at 17 k-points) and 20 s (bands at 8 k-points) on 4 vCPUs (Intel Xeon).", "r²SCAN+SOC single point with band energies (12 atoms, 90 k-points, with a search for the band edges over many further k-points): 21 s on 16 vCPUs (Intel Xeon).", "Together these used 17 vCPU-minutes.", "Of these, the runs added for a study of the band edges with spin–orbit coupling (methods run: r²SCAN, r²SCAN+SOC) used 11 vCPU-minutes.", "A calculation may also rest on runs that weren't added for it."]}}